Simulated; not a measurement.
{"formula": "Nb2C", "space_group": "Pbcn", "property": "optical response and colour of a metal", "method": {"name": "r²SCAN", "program": "dft", "known_error": "In our tests on 21 metals, its reflectance near 633 nm missed the measured one by 4 percentage points in the median, but by 19 to 28 in copper, TiN and AuAl₂, and in an earlier test by 38 in VN."}, "notes": ["The spectrum is that of independent particles, without local fields or spin–orbit coupling. The free electrons' damping isn't calculated, but taken as 0.1 eV. The transitions between bands are smeared by 0.1 eV, and their lifetimes, which would smooth peaks and dips, are left out.", "A reflectance is a flat surface's at normal incidence, and the colour is that of its mirror reflection in daylight. They and ε are means over polarisations. The film is free-standing and has that mean ε, and the sunlight is AM1.5G. The sphere is far smaller than the wavelength, and a value for a range is a mean over photon energy.", "The lowest plasmon is taken as the first energy at which ε₁ rises through zero with an ε₂ under 2, or under 5 if that zero is sharp. The strongest peak of energy loss can lie far higher. Over 8 eV ε₁ often grazes zero, so the plasmon can be many eV wide, and another zero could have counted. Its energy hasn't been tested against measurement."], "caution": "The crystal's structure or ground state is in some doubt; see the notes after the results.", "structure": {"cell": {"a": 4.961, "b": 6.255, "c": 5.429}, "sites": [["Nb", "8d", 0.2466, 0.1211, 0.0772], ["C", "4c", 0, 0.3778, 0.25]], "relaxed_in": "r²SCAN", "starting_structure": "a calculated one from the Alexandria database"}, "values": {"unscreened_plasma_energy_of_free_electrons_eV": 2.71, "least_unscreened_plasma_energy_over_polarisations_eV": 2.41, "polarisation_of_plasmon_and_onset": "along c", "lowest_plasmon_eV": 22.0, "interband_onset_eV": null, "reflectance_percent": {"450 nm": 51, "550 nm": 51, "633 nm": 52, "650 nm": 53}, "permittivity_at_633_nm": {"ε1": 4.1, "ε2": 21}, "interband_ε2": {"0.5 eV": 62, "0.75 eV": 50, "1 eV": 42, "1.25 eV": 34, "1.5 eV": 29, "2 eV": 21, "3 eV": 16, "5 eV": 12}, "colour_CIELAB": {"L*": 77, "a*": -1, "b*": 0, "C*": 1}, "sunlight_absorbed_by_an_opaque_piece_percent": 44, "daylight_through_a_10_nm_film_percent": 21, "width_of_hyperbolic_range_eV": 0.0, "absorption_of_a_small_sphere_in_water_um2_per_um3": {"400 to 700 nm": 12, "700 to 1350 nm": 4.4}, "mean_interband_ε2_from_800_to_2500_nm": 42}, "ground_state": {"method": "r²SCAN", "program": "dft", "energy_above_hull_meV_per_atom": 17, "magnetic_order": "none"}, "notes_on_the_results": {"notes": ["The free electrons' plasma energy is 2.71 eV (2.8 along a, 2.4 along b and 2.9 along c). The plasmon is given for light polarised along c, where the crystal conducts best. That polarisation's ε₁ first rises through zero at 0.70 eV, but with an ε₂ of 44 that is too damped to count as a plasmon. The lowest zero that is sharp, or has little loss, is the plasmon at 22.00 eV.", "For light polarised along c, the ε₂ of the transitions between bands is already over 1 at 0.3 eV, the lowest energy that is looked at, so no onset is given. A clear window, in which it stays under 1 just above the plasmon, is looked for only where the plasmon lies under 5 eV.", "At 633 nm, depending on the polarisation, it reflects 53% along a, 56% along b and 48% along c, a contrast of 8 points.", "The absorption of a small sphere of it in water has no strong, clear peak between 0.5 and 5 eV, but rises to 44 μm² per μm³ by 5 eV. The sphere's plasmon needs ε₁ near −3.5 and a small ε₂.", "From 4.19 eV to 4.92 eV, ε₁ is negative for one polarisation and positive for another, and that is the widest of several such stretches. But to count as hyperbolic it has to be larger in size than ε₂ in both, and no such range is 0.05 eV wide. Within that stretch it comes nearest at 4.72 eV, where ε is −0.93 + 13i along a, 2.3 + 13i along b and −1.8 + 12i along c.", "The remaining notes are on the crystal's structure and ground state.", "The crystal lies 17 meV per atom above another structure of this formula, one from the Materials Project in space group Pnma."]}, "run_times": {"this_property": ["r²SCAN single point with independent-particle optics (12 atoms, 360 k-points, 180-point k-mesh for the optics, 155 bands, k·p interpolation between the k-points): 98 s on 4 vCPUs (AMD EPYC)."]}}